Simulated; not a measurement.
{"material": "amorphous As₁₇Te₆₄Se₁₉", "nominal_atomic_percent": {"As": 17.0, "Se": 19.0, "Te": 64.0}, "how_its_cells_were_made": "A learned potential (a NEP) cooled 6 melts of about 100 atoms (starting temperature 1200 K) at 0.7 K/ps, under 0.3 GPa, and another, PET-MAD, annealed them. VASP, in r²SCAN+rVV10 without spin, then relaxed each glass's atoms and volume at 0 K. The melts were cooled under a load, which was chosen to bring six trial glasses near their measured densities. So fast a quench leaves more disorder than a real glass has, and the composition may really crystallise or unmix.", "cell": "Number 3 of 6. One cell's values scatter about the glass's.", "atoms_in_the_cell": {"As": 16, "Se": 19, "Te": 63}, "structure": {"method": "A learned potential's quench, last relaxed in r²SCAN+rVV10 by our DFT code.", "cubic_cell_side_angstrom": 14.91, "positions_angstrom": {"As": [[3.44, 0.19, 13.43], [13.01, 1.71, 6.22], [3.95, 6.39, 11.03], [12.95, 3.3, 2.91], [4.52, 8.45, 14.41], [7.13, 8.04, 9.3], [7.48, 1.28, 12.83], [0.92, 2.49, 0.24], [10.69, 10.56, 3.62], [6.99, 13.29, 11.45], [1.23, 9.64, 0.33], [11.81, 8.32, 10.26], [5.04, 11.95, 14.41], [7.36, 5.16, 11.8], [8.3, 5.87, 9.6], [9.17, 13.77, 2.22]], "Se": [[13.8, 1.63, 1.37], [5.43, 14.33, 14.64], [10.46, 8.73, 8.25], [4.0, 2.51, 13.59], [8.92, 14.29, 12.51], [11.07, 4.43, 1.77], [5.74, 7.97, 11.29], [1.05, 6.47, 14.32], [2.27, 3.34, 2.1], [2.18, 12.26, 6.55], [12.99, 14.31, 6.82], [9.82, 12.68, 4.37], [2.77, 9.55, 13.25], [1.57, 0.18, 0.16], [8.81, 11.99, 0.7], [11.57, 1.81, 4.26], [5.21, 4.31, 10.69], [1.89, 11.92, 0.75], [11.27, 14.42, 1.26]], "Te": [[10.23, 5.83, 6.84], [8.75, 3.56, 6.14], [14.19, 7.04, 7.63], [1.11, 9.88, 6.76], [11.44, 5.68, 10.53], [3.28, 0.39, 5.42], [6.95, 0.49, 4.33], [7.22, 11.06, 5.35], [3.59, 6.0, 14.62], [0.31, 5.85, 1.84], [0.9, 0.98, 8.44], [13.11, 5.61, 12.69], [5.73, 6.95, 7.26], [6.62, 5.91, 0.85], [14.36, 4.44, 8.73], [4.63, 13.63, 3.64], [14.06, 5.46, 5.24], [4.67, 2.73, 1.23], [11.37, 0.44, 10.24], [11.6, 10.74, 14.72], [13.03, 7.55, 1.64], [4.8, 0.85, 10.16], [8.87, 3.0, 11.34], [14.45, 13.36, 4.81], [3.89, 9.3, 2.01], [0.6, 4.78, 11.14], [11.26, 11.12, 7.69], [5.8, 7.56, 3.19], [13.98, 9.87, 13.48], [0.7, 0.39, 11.13], [3.15, 2.64, 8.51], [6.84, 11.03, 12.69], [5.31, 3.3, 4.32], [6.77, 4.06, 8.25], [8.49, 7.94, 0.45], [6.42, 0.59, 7.09], [7.85, 12.0, 9.33], [3.0, 7.19, 8.72], [3.63, 13.28, 10.16], [1.7, 4.04, 5.97], [11.36, 6.56, 4.4], [0.7, 7.77, 10.47], [7.67, 4.65, 3.67], [13.19, 11.72, 10.06], [12.76, 12.37, 1.78], [9.98, 9.15, 12.02], [12.76, 10.36, 5.28], [10.45, 3.45, 14.39], [9.88, 6.62, 13.28], [5.03, 9.34, 5.63], [9.06, 8.95, 5.06], [2.06, 11.92, 3.35], [0.78, 10.52, 9.46], [8.7, 14.3, 8.08], [14.83, 12.31, 12.38], [0.89, 0.75, 4.08], [13.22, 1.57, 11.89], [8.2, 1.98, 0.37], [11.21, 2.29, 8.18], [14.43, 9.62, 2.87], [3.6, 5.67, 4.75], [4.41, 11.95, 7.89], [6.46, 11.16, 1.6]]}}, "density": {"method": "The volume that VASP's r²SCAN+rVV10 gave after the learned potential's quench.", "known_error": "It was about 4% under the measured density in 32 chalcogenide glasses and films.", "g_per_cm3": 5.38}, "thermal_conductivity": {"method": "Calculated by the harmonic theory of Allen and Feldman, in r²SCAN+rVV10 without spin, by our plane-wave PAW DFT code. That relaxed the cell's atoms again at its volume, to 0.003 eV/Å, and found its force constants by perturbation theory, at 300 eV and Γ. They were interpolated to 4×4×4 wavevectors, with the long-ranged forces of the Born charges. A mode's diffusivity sums its couplings to the others by the heat flux, and we gave that sum's delta function a Gaussian's standard deviation of 0.28 meV, which is four spacings of the lower half of the modes. The modes have Bose–Einstein statistics, and the structure is frozen at every temperature. Anharmonicity, the long free paths of sound waves, any electrons' heat and a film's interfaces are left out.", "known_error": "It usually reads low, and it failed its check on changes. For about 35 chalcogenide glasses and films at room temperature, it gave a median of about 0.75 of the measured value, and 0.6 to 1.15 for eight in ten. Most bulk selenides read about 0.7, as did Ge₂Sb₂Te₅, the best-measured film, while one laboratory's films and two Te-rich glasses mostly read high. It followed the changes among bulk Ge–Ga–Se glasses, but among like tellurides it did worse than assuming none. Other temperatures are unchecked, and many such glasses soften or crystallise below 600 K.", "at_300_k_w_per_m_k": 0.138, "along_x_y_and_z_at_300_k_w_per_m_k": [0.147, 0.125, 0.142], "by_temperature_w_per_m_k": {"100 K": 0.13, "150 K": 0.135, "200 K": 0.137, "250 K": 0.137, "300 K": 0.138, "400 K": 0.138, "500 K": 0.139, "600 K": 0.139}}, "dielectric_response": {"method": "Perturbation theory in r²SCAN+rVV10 by our DFT code, on one shifted k-point, with the ions' part from the harmonic modes at Γ. One soft mode can dominate that part in a cell.", "known_error": "These weren't checked against measurements, and defect levels in a quenched cell's gap can inflate them. In 99 chalcogenide cells the electronic constant was a median 6% above that of a method in VASP, and the static one 9%. In this cell, the program warned that the k-points may be too few for this response.", "electronic_dielectric_constant": 16.9, "static_dielectric_constant": 45.8, "mean_born_charges_e": {"As": 1.7, "Se": -1.53, "Te": 0.03}}, "run_times": ["r²SCAN+rVV10 relaxation, perturbation theory with a field and Allen–Feldman sums in our DFT code (98 atoms): 2,971 s on 16 vCPUs (AMD EPYC)."]}